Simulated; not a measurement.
{"formula": "H3PO4", "space_group": "P2_1/c", "property": "lattice thermal conductivity", "of": {"temperature_K": 600}, "method": {"name": "the phonons' Boltzmann equation with three-phonon, four-phonon and isotope scattering, and wave-like tunnelling between branches, on forces from r²SCAN+rVV10", "program": "The DFT code, phono3py 4.13 and FourPhonon 1.3, with our own scripts for the force constants", "known_error": "In our tests near 300 K, some in PBEsol, crystals that were too anharmonic for this method or had imaginary modes came out at 0.3 to 4 times the measured value."}, "notes": ["The crystal is taken as perfectly ordered, and any mixing of its elements on one kind of site, as in a solid solution, would usually lower the conductivity, and greatly if their masses differ widely.", "An element's sites are numbered in the order in which the structure lists them.", "Wavevectors q are in the reciprocal axes of the conventional cell.", "The remaining notes are on the crystal's structure and ground state.", "In a crystal of molecules, the gap in r²SCAN+rVV10 was typically 35 to 45% narrower than by G₀W₀ in our tests."], "caution": "Some of these results are doubtful; see the notes after them.", "structure": {"cell": {"a": 5.626, "b": 4.752, "c": 11.34, "beta": 94.64}, "sites": [["H", "4e", 0.0297, 0.1471, 0.3235], ["H", "4e", 0.226, 0.0607, 0.962], ["H", "4e", 0.355, 0.0174, 0.6731], ["P", "4e", 0.2936, 0.6857, 0.8628], ["O", "4e", 0.1841, 0.113, 0.3747], ["O", "4e", 0.2098, 0.6799, 0.2467], ["O", "4e", 0.2231, 0.6442, 0.4722], ["O", "4e", 0.4321, 0.155, 0.6196]], "relaxed_in": "r²SCAN+rVV10", "starting_structure": "a calculated one from the Materials Project"}, "values": {"conductivity_W_per_m_K": null}, "ground_state": {"method": "r²SCAN+rVV10", "program": "dft", "energy_above_hull_meV_per_atom": 0, "magnetic_order": "none"}, "notes_on_the_results": {"notes": ["The conductivity isn't settled, since the calculation gives its phonons a mean width of 44.7% of their frequencies, counting none as over 100%, which is too wide for the method, whose limit is 8%. That width may be the method's error, since the crystal has stiff bonds, with phonons up to 3524 cm⁻¹, and where such bonds swing, as in a molecular ion, this method can overstate four-phonon scattering. Without four-phonon scattering, whose calculated rates are unsure once they are so high, the mean width would be 6.4%. The fitted force constants give no imaginary phonon.", "Much of the heat would pass by tunnelling between modes, which this method overestimates in a crystal of weakly bound layers, chains or molecules. The solution itself came to 2.20 W/(m K), as a mean over directions. That and the figures below may be far off, and count as no values. In our tests, crystals that were too anharmonic mostly came out at 0.4 to 0.9 times their measured conductivities, but CuI at 4 times. The force constants were fitted to the forces in 70 randomly displaced supercells, with Born charges found by perturbation theory with r²SCAN.", "By direction, the solution came to 2.00 W/(m K) along a, 2.83 along b and 1.76 along c, and its principal values are 1.70, 2.08 and 2.83. The lowest lies 23° from c. The lowest isn't settled, since much of it is tunnelling between modes, which this method overestimates across weakly bound layers or chains. The middle principal value, 2.08, may be too high, since 91% of it is tunnelling between modes, which this method overestimates across weakly bound chains or molecules.", "The heat capacity is 3.09 MJ/(m³ K). In displacements as large as classical thermal motion's, the cubic forces are 22% of the harmonic ones. The strongest bonds set that figure, which says little of a loosely held atom. Over all the modes, most of which carry little heat, the phonons' widths are on average 44.7% of their frequencies, and would be 6.4% without four-phonon scattering. Four-phonon collisions make 63% of the scattering of those that carry the heat.", "Half of the heat is carried by phonons below 43 cm⁻¹, and nine tenths below 226, in a spectrum that reaches 3524 and whose widest gap runs from 1301 to 2651. Half is carried by free paths of over 1.9 nm, in modes that hold 0.56% of the heat capacity. Half is carried by phonons that are faster than 2.3 km/s, and half by those that live longer than 0.75 ps. These medians follow whichever modes still carry the heat, so more scattering can raise them.", "By frequency, in steps of 200 cm⁻¹ from zero, the shares of the heat are 89, 3, 1, 0, 1 and 5%, with 1% above 1200. By branch, counted from the lowest at each wavevector, the first 6 carry 24, 18, 22, 5, 5 and 2%, and the other 90 together 24%.", "These are the 8 modes with the largest shares of the heat on this mesh of 147 wavevectors, each with its number of equivalent wavevectors, its frequency, speed and lifetime, and their joint share: branch 3 at q = (1/7, 0, 0), ×2, 33 cm⁻¹, 4.0 km/s, 2.3 ps, 6.6%; branch 3 at q = (0, 0, 1/3), ×2, 38 cm⁻¹, 3.9 km/s, 1.6 ps, 5.6%; branch 2 at q = (1/7, 0, 0), ×2, 21 cm⁻¹, 2.6 km/s, 3.1 ps, 3.6%; branch 1 at q = (0, 0, 1/3), ×2, 25 cm⁻¹, 2.6 km/s, 1.9 ps, 2.9%; branch 2 at q = (0, 1/7, 0), ×2, 28 cm⁻¹, 2.7 km/s, 1.8 ps, 2.7%; branch 1 at q = (1/7, 0, 0), ×2, 18 cm⁻¹, 2.4 km/s, 2.5 ps, 2.5%; branch 2 at q = (0, 0, 1/3), ×2, 28 cm⁻¹, 2.6 km/s, 1.5 ps, 2.3%; branch 1 at q = (1/7, 0, 1/3), ×2, 25 cm⁻¹, 2.1 km/s, 3.2 ps, 2.3%. The modes nearest Γ also stand for the longer waves that the mesh misses, so their shares, and those of the lowest frequencies, depend on the mesh. The four-phonon rates are sampled at random, so the lifetime and share of a mode that is scattered mostly that way can be far off.", "It would be 21% higher without four-phonon scattering, the same with one isotope of each element, and the same by relaxation times. Tunnelling between modes gives 92% of it, or 2.0 W/(m K), which is left out of the shares of the heat above. In grains of 100 nm, whose walls scatter every phonon, it is 2.20 W/(m K), or 100% as much. That includes 2.0 W/(m K) of tunnelling, which was calculated again with the walls' scattering added to the modes' widths. Of the heat in those grains, tunnelling aside, half is carried below 45 cm⁻¹ and nine tenths below 235, and the lowest three branches carry 62%. Tunnelling isn't calculated again for the mean values without four-phonon scattering and with one isotope of each element, but is held at 2.0 W/(m K).", "By the fitted force constants, the lowest optical mode at Γ is 59 cm⁻¹, moving the atoms mostly along b, with 67% of its kinetic energy on O (27% on O2 and 17% on O1) and 30% on P; and the lowest mode of the waves that double the cell, at q = (0, 0, 1/2), is 35 cm⁻¹, with 66% of its kinetic energy on O (21% on O1 and 18% on O2) and 30% on P. Under 40 cm⁻¹ the fit can be off by tens of cm⁻¹, and can hide a weak instability. A mode can be low because its atoms are heavy, so these shares needn't show which atom is held most loosely.", "At 600 K its phonons are strongly damped. Heat then also shifts their frequencies, which is left out, and can change the value by a third or more. The widths and the four-phonon share may be too high, and the conductivity too low, since the crystal has stiff bonds, with phonons up to 3524 cm⁻¹, and where such bonds swing, as in a molecular ion, this method can overstate four-phonon scattering. Hydrogen's zero-point motion is large, and its effect on the force constants is left out. In our test, r²SCAN gave LiH 1.5 times its measured conductivity, and NaH 3 times a pressed pellet's.", "A separate calculation of its harmonic spectrum, by frozen waves, found no imaginary mode at its own wavevectors."]}, "run_times": {"this_property": ["Drawing of randomly displaced supercells: 3 s on 4 vCPUs (AMD EPYC).", "r²SCAN+rVV10 single point, 74 runs: from 5 s (96 atoms, 3 k-points) to 34 s (160 atoms, 3 k-points) on 16 vCPUs, summing to 12 min.", "r²SCAN DFPT permittivity and Born charges with their ground state (32 atoms, 32 k-points, further k-points of its own for the field's response): 12 s on 16 vCPUs (Intel Xeon).", "phono3py and FourPhonon, phonon Boltzmann transport with three-phonon scattering and randomly sampled four-phonon processes, after a fit of force constants to given forces (32 atoms, 147 three-phonon q-points): 12 min on 16 vCPUs (AMD EPYC).", "Together these used 6.5 vCPU-hours."]}}